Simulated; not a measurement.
{"material": "amorphous Hf₀.₆Si₀.₄O₂ on Si", "family": "amorphous insulators on silicon, germanium and other cubic channels", "design": {"channel": "Si", "host": "Hf", "guest": "Si", "share": 0.4, "nitrogen": 0}, "what": "band alignment of amorphous Hf₀.₆Si₀.₄O₂ and Si(001), as the mean of 10 stacks", "method": "A stack is periodic, with two abrupt interfaces on Si(001), and has no native oxide, interlayer, hydrogen or fixed charge. The insulator has just enough extra anions to take the electrons of the faces' cut bonds. The insulator was melted and quenched between the faces by the learned potential PET-MAD, with every mass set to 25 u, under restraints that keep the channel whole, its back bonds free of anions, the anions apart and the film unpolarised. Then r²SCAN relaxed it for up to about eight steps at one k-point, with the channel's inner planes held, and lined up the two sides by the potentials at their atoms. The insulator's edges are medians over 6 cells of the glass alone, which PET-MAD quenched and r²SCAN relaxed. They are from PBE0 with 1/ε∞ of exact exchange, in one snapshot of PET-MAD's zero-point and 300 K vibrations. The channel's edges are HSE06's at r²SCAN's lattice, with the valence edge raised as spin–orbit coupling raises r²SCAN's. The code is our DFT code, but for the channel's lattice and spin–orbit shift and the glass's ε∞, which are VASP's. The optical permittivity is from r²SCAN in VASP.", "check_against_measurements": {"summary": "This method failed its check, against internal photoemission from one group on 12 channels and photoemission from seven groups on silicon. Between channels, a change in the insulator's conduction edge over the channel's valence edge was 0.68 eV off (root mean square), where 0.5 was allowed and predicting no change gives 0.70. A change of insulator was 0.69 eV off for electrons, against 0.64, and 0.87 for holes, against 0.92. Without silica, both were about twice as far off as predicting no change. Against internal photoemission, the conduction edges of insulators other than silica lay 0.5 eV too low on silicon, on average, and 0.5 eV too high on germanium. Barriers for holes were 0.7 eV too high on average, and Al₂O₃'s and HfO₂'s on silicon 0.9 to 2.3 eV too high. Nine of the alloy channels weren't compared, SiGe among them. The channel's gap, which the barrier for electrons subtracts, is unchecked, as are the density, the permittivity and the bonds.", "properties": {}}, "caveats": ["The potential feels no long-range field, and it sets where the ions near the interface end up, and so the interface's dipole. Melting eight pairs again in r²SCAN moved their mean barriers by up to 0.7 eV, and the standard errors leave that out.", "A stack has a gap if r²SCAN gives it over 0.3 eV at its one k-point. The others are averaged in, and the mean is unsound if they are the majority.", "By our own rule, a cell is partly crystallised if its cations' strongest Bragg peak is over half a perfect crystal's. Glassy ones have 0.15 to 0.4 of it, and some lie between.", "The hybrid's gaps of these glasses can miss those of real films by about 2 eV either way. Silica's is 9.9 eV against a measured 8.9 (Afanas'ev and Stesmans, 2000)."], "against_photoemission": "This very pair wasn't compared. In the check's Hf₀.₇Si₀.₃O₂ on Si, the insulator's conduction edge over the channel's valence edge is 0.37 eV below the median of 2 series of measurements (whose values span 0.5 eV), and the barrier for holes is 1.20 eV above the median of 2 series of measurements (whose values span 0.6 eV). This design may miss by another amount.", "percent_of_stacks_with_a_gap": 100.0, "channel_gap_ev": 1.117, "values": {"electron_barrier_ev": 1.778, "hole_barrier_ev": 4.477, "insulator_gap_ev": 7.372, "density_g_cm3": 5.675, "optical_permittivity": 3.046}, "standard_errors_of_sampling": {"electron_barrier_ev": 0.141, "hole_barrier_ev": 0.115, "insulator_gap_ev": 0.101, "density_g_cm3": 0.125, "optical_permittivity": 0.05}, "standard_deviation_between_stacks_ev": 0.347, "with_the_glass_edges_from": {"r2scan": {"electron_barrier_ev": 0.835, "hole_barrier_ev": 2.958}, "hse06": {"electron_barrier_ev": 1.194, "hole_barrier_ev": 3.736}, "dielectric_dependent_pbe0_at_rest": {"electron_barrier_ev": 1.828, "hole_barrier_ev": 4.653}}, "partly_crystallised_but_counted_with_the_rest": {"stacks": "0 of 10", "cells_of_the_glass": "0 of 6"}, "definitions": "The barrier for holes is the channel's valence edge less the insulator's, and that for electrons is the insulator's conduction edge less the channel's. By our own rule, the glass's valence edge passes over one filled level for every 20 anions, which in oxides usually puts it 0.2 to 0.7 eV under the highest, and with nitrogen can put it further. Its conduction edge passes over up to as many empty levels that are spread over fewer than ten atoms.", "run_times": ["r²SCAN and HSE06 on the channel's crystal in our DFT code (8 atoms): 26 s on 16 vCPUs (Intel Xeon).", "melt, quench and vibrations of the glass with PET-MAD, 6 runs (105 atoms): 1,187 to 1,259 s each on 4 vCPUs (Intel Xeon).", "r²SCAN relaxation of the glass in our DFT code, 6 runs (105 atoms): 178 to 429 s each on 16 vCPUs (AMD EPYC, Intel Xeon).", "levels of the glass in our DFT code, once with HSE06 and twice with dielectric-dependent PBE0, 6 runs (105 atoms): 356 to 573 s each on 16 vCPUs (AMD EPYC, Intel Xeon).", "melt and quench of the insulator on the channel with PET-MAD, 10 runs (224 atoms): 800 to 2,045 s each on 16 vCPUs (AMD EPYC, Intel Xeon).", "r²SCAN relaxation of the stack in our DFT code, 10 runs (224 atoms): 134 to 281 s each on 16 vCPUs (AMD EPYC, Intel Xeon)."]}